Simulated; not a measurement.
{"formula": "LiBaVF6", "space_group": "C2", "property": "electric field gradients and quadrupole couplings", "method": {"name": "r²SCAN+U (U = 1 eV on V)", "program": "dft", "known_error": "In our tests on 74 crystals, none a known magnet or with a U, 83 quadrupole couplings lay typically 10% from the measured ones, but small ones can be far off, and in four salts with nearly degenerate d orbitals Fe's Mössbauer splittings were mostly 1.6 to 3 times too large."}, "notes": ["The gradients are for atoms at rest. Vzz is the tensor's principal value of largest size. A coupling is the size of eQVzz/h, for the isotope's tabulated quadrupole moment Q (Stone, IAEA, INDC(NDS)-0833, 2021). A site's number counts its element's sites in the structure's order.", "The gradients are those of the magnetic state, whose order, uneven filling of the orbitals or slight distortion can give a site a gradient or an asymmetry that the structure's symmetry forbids. Where it makes a site's atoms differ, the largest is given. An NQR line leaves out the hyperfine field of that order, which would split it.", "The remaining notes are on the crystal's structure and ground state.", "The crystal's structure is within 0.1 Å of space group P312.", "In our tests on five chlorides and bromides, the gap in r²SCAN with a U was up to 1.5 eV too narrow. We have tested no fluoride, whose gap may be several eV too narrow.", "r²SCAN+U can choose the wrong magnetic order, or give one to a crystal that really has none.", "With a U, an order of the d orbitals can distort a crystal far more than it really does."], "caution": "Some of these results are doubtful; see the notes after them.", "structure": {"cell": {"a": 5.276, "b": 9.073, "c": 5.577, "beta": 90.47}, "sites": [["Li", "2a", 0, 0, 0], ["Ba", "2b", 0, 0.3321, 0.5], ["V", "2a", 0, 0.6653, 0], ["F", "4c", 0.1182, 0.8275, 0.2002], ["F", "4c", 0.1823, 0.5276, 0.2011], ["F", "4c", 0.1974, 0.1479, 0.1991]], "relaxed_in": "r²SCAN+U (U = 1 eV on V)", "starting_structure": "a calculated one from the Alexandria database"}, "values": {"sites": {"Li": {"Vzz_1e21_V_per_m2": 0.029, "asymmetry": 0.82, "isotope": "7Li", "quadrupole_coupling_size_MHz": 0.028, "highest_NQR_line_MHz": 0.016}, "Ba": {"Vzz_1e21_V_per_m2": -8.23, "asymmetry": 0.12, "isotope": "137Ba", "quadrupole_coupling_size_MHz": 47.0, "highest_NQR_line_MHz": 23.5}, "V": {"Vzz_1e21_V_per_m2": 7.55, "asymmetry": 0.78, "Vzz_axis": "at 46° to its shortest bond (to F)", "isotope": "51V", "quadrupole_coupling_size_MHz": 9.49, "highest_NQR_line_MHz": 1.9}, "F1": {"Vzz_1e21_V_per_m2": 5.38, "asymmetry": 0.41}, "F2": {"Vzz_1e21_V_per_m2": 4.86, "asymmetry": 0.53}, "F3": {"Vzz_1e21_V_per_m2": 5.2, "asymmetry": 0.19}}}, "ground_state": {"method": "r²SCAN+U", "program": "dft", "energy_above_hull_meV_per_atom": 23, "magnetic_order": "ferromagnetic", "kind_of_order_is_decided_in_this_method": false}, "notes_on_the_results": {"notes": ["By Löwdin's projections, V's d orbitals hold 3.08 electrons, and dxy + dx²−y² − (dxz + dyz)/2 − dz² is +0.52, with z along the axis of Vzz. These counts move charge from anions to cations, so they compare only between sites with like neighbours, and to about 0.03 electron. A positive imbalance makes Vzz more positive, but uneven p orbitals, which aren't counted, often outweigh it.", "Where the asymmetry is near 1, Vzz's sign and axis say little.", "The remaining notes are on the crystal's structure and ground state.", "The crystal's relaxation began in space group P312 with 9 atoms in the primitive cell, and didn't keep that symmetry.", "The magnetic order is undecided, since the lowest states are too close to rank with confidence.", "The electrons with a U may settle in several states, and this is the lowest that a search found in this cell."]}, "run_times": {"this_property": ["r²SCAN+U single point with electric field gradients (9 atoms, 288 k-points, spin-polarised): 31 s on 16 vCPUs (Intel Xeon).", "r²SCAN+U single point (9 atoms, 288 k-points, spin-polarised): 29 s on 16 vCPUs (Intel Xeon).", "Together these used 16 vCPU-minutes."]}}